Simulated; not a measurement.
{"series": "the step Si–Si + H₂O → Si–OH + H–Si, at the O vacancy of amorphous SiO₂ in a stack of SiO₂ on strained Si₀.₇₅Ge₀.₂₅(001), by its depth at interface 1, strained Si₀.₇₅Ge₀.₂₅(001) under SiO₂", "what_changes": "its depth, and with it the local bonds and strain, which differ from site to site", "about": "These values are gathered from the members' own records, and the series may have further members that aren't given here. A pair of members is compared in the methods that have both. The methods disagree on it if two put it in opposite orders, each by more than any stated margin, and it's otherwise too close to tell if one is within that margin. Signs are counted likewise. A percentage is null where the mean size is within the margin. Agreement between methods doesn't show that they're right.", "quantities": [{"quantity": "the barrier from the start, in eV", "methods_and_checks": ["Plane-wave PAW DFT, with waves that fade out about a cutoff of 510 eV and end at 561, the one k-point (¼, ¼, ¼) and 0.01 eV of Gaussian smearing. A learned potential proposed each route, and r²SCAN and HSE06 each relaxed its ends and its elastic band, unless a member's note says otherwise. The other hybrids are single points on HSE06's path, and the other functionals on r²SCAN's. Each member has its own lowest route, so the partner atoms can differ, as well as what the series changes. A route has a start and an end. Each is this route's own local minimum, with the reactants or the products side by side, and their lowest form can lie well under it. A site alone was relaxed once from the clean stack's structure, with no search for lower forms. Against 10 measured activation energies of H₂'s reaction with dangling bonds and of the H's loss, with zero-point terms, HSE06 was 0.35 eV off on average (16% of their size). That missed our marks, but beat predicting no change between like cases. The others' mean misses were: HISS 0.36 eV (17%), r²SCAN 0.39 eV (18%). At the Si and Ge of a channel, its barriers counted from H₂ in the gas were on average 0.33 eV too low (21%), and its energies to free an H atom 0.48 eV too high (18%). Some of the measured barriers count from H₂ dissolved in the oxide, which could move that first error by 0.1 eV (6%) either way. Those are all in Si, SiGe, SiC or SiO₂, and no other material's, passivant's or step's energy was checked. On SiO₂ on strained Si₀.₇₅Ge₀.₂₅(001): The disorder of so small a cell leaves a built-in field of about 0.5 V/nm in the film, in HSE06, which shifts its levels with depth. The alloy's order has two planes of pure Si and two of half Ge in turn, which a trend with depth will follow. The three planes beside interface 2 have no Ge."], "members": [{"member": "at a depth of -0.9 Å (O208, which was bonded to two O, one Ge and one Si)", "note": "In HSE06 and r²SCAN the step between the relaxed ends differs from its name, as Si98–O209 is bonded at both ends. In r²SCAN another route's start, with the reactants placed otherwise, lies 0.15 eV under this one's, so the barrier from there is that much higher.", "HSE06": 0.33, "HISS": 0.31, "r²SCAN": 0.35, "r²SCAN+rVV10": 0.35, "RPBE": 0.48}, {"member": "at a depth of 0.1 Å (O203, which was bonded to four O)", "HSE06": 1.5, "HISS": 1.64, "r²SCAN": 1.54, "r²SCAN+rVV10": 1.55, "RPBE": 1.51}, {"member": "at a depth of 2.0 Å (O200, which was bonded to four O)", "HSE06": 1.08, "HISS": 1.1, "r²SCAN": 1.07, "r²SCAN+rVV10": 1.09, "RPBE": 1.13}, {"member": "at a depth of 5.7 Å (O153, which was bonded to four O)", "HSE06": 1.35, "HISS": 1.19, "r²SCAN": 1.41, "r²SCAN+rVV10": 1.41, "RPBE": 2.07}], "agreement": {"margin": 0.05, "all methods": {"on_each_member's_sign": {"agree": 4, "disagree": 0}, "on_each_pair's_order": {"agree": 5, "disagree": 1}}, "HISS against HSE06": {"on_each_member's_sign": {"agree": 4, "disagree": 0}, "on_each_pair's_order": {"agree": 6, "disagree": 0}, "mean_difference": -0.005, "mean_absolute_difference_as_percent_of_the_mean_size": 8.0, "mean_absolute_difference_in_changes_between_members_as_percent_of_their_mean_size": 24.9}, "r²SCAN against HSE06": {"on_each_member's_sign": {"agree": 4, "disagree": 0}, "on_each_pair's_order": {"agree": 6, "disagree": 0}, "mean_difference": 0.0275, "mean_absolute_difference_as_percent_of_the_mean_size": 3.1, "mean_absolute_difference_in_changes_between_members_as_percent_of_their_mean_size": 6.1}, "r²SCAN+rVV10 against HSE06": {"on_each_member's_sign": {"agree": 4, "disagree": 0}, "on_each_pair's_order": {"agree": 6, "disagree": 0}, "mean_difference": 0.035, "mean_absolute_difference_as_percent_of_the_mean_size": 3.3, "mean_absolute_difference_in_changes_between_members_as_percent_of_their_mean_size": 4.8}, "RPBE against HSE06": {"on_each_member's_sign": {"agree": 4, "disagree": 0}, "on_each_pair's_order": {"agree": 5, "disagree": 1}, "mean_difference": 0.232, "mean_absolute_difference_as_percent_of_the_mean_size": 21.8, "mean_absolute_difference_in_changes_between_members_as_percent_of_their_mean_size": 59.0}}}, {"quantity": "the reverse barrier, in eV", "methods_and_checks": ["Plane-wave PAW DFT, with waves that fade out about a cutoff of 510 eV and end at 561, the one k-point (¼, ¼, ¼) and 0.01 eV of Gaussian smearing. A learned potential proposed each route, and r²SCAN and HSE06 each relaxed its ends and its elastic band, unless a member's note says otherwise. The other hybrids are single points on HSE06's path, and the other functionals on r²SCAN's. Each member has its own lowest route, so the partner atoms can differ, as well as what the series changes. A route has a start and an end. Each is this route's own local minimum, with the reactants or the products side by side, and their lowest form can lie well under it. A site alone was relaxed once from the clean stack's structure, with no search for lower forms. Against 10 measured activation energies of H₂'s reaction with dangling bonds and of the H's loss, with zero-point terms, HSE06 was 0.35 eV off on average (16% of their size). That missed our marks, but beat predicting no change between like cases. The others' mean misses were: HISS 0.36 eV (17%), r²SCAN 0.39 eV (18%). At the Si and Ge of a channel, its barriers counted from H₂ in the gas were on average 0.33 eV too low (21%), and its energies to free an H atom 0.48 eV too high (18%). Some of the measured barriers count from H₂ dissolved in the oxide, which could move that first error by 0.1 eV (6%) either way. Those are all in Si, SiGe, SiC or SiO₂, and no other material's, passivant's or step's energy was checked. On SiO₂ on strained Si₀.₇₅Ge₀.₂₅(001): The disorder of so small a cell leaves a built-in field of about 0.5 V/nm in the film, in HSE06, which shifts its levels with depth. The alloy's order has two planes of pure Si and two of half Ge in turn, which a trend with depth will follow. The three planes beside interface 2 have no Ge."], "members": [{"member": "at a depth of -0.9 Å (O208, which was bonded to two O, one Ge and one Si)", "note": "In HSE06 and r²SCAN the step between the relaxed ends differs from its name, as Si98–O209 is bonded at both ends. In r²SCAN another route's start, with the reactants placed otherwise, lies 0.15 eV under this one's, so the barrier from there is that much higher.", "HSE06": 1.42, "HISS": 1.63, "r²SCAN": 1.51, "r²SCAN+rVV10": 1.47, "RPBE": 1.29}, {"member": "at a depth of 0.1 Å (O203, which was bonded to four O)", "HSE06": 2.68, "HISS": 2.97, "r²SCAN": 2.69, "r²SCAN+rVV10": 2.65, "RPBE": 2.38}, {"member": "at a depth of 2.0 Å (O200, which was bonded to four O)", "HSE06": 2.19, "HISS": 2.48, "r²SCAN": 2.21, "r²SCAN+rVV10": 2.17, "RPBE": 1.86}, {"member": "at a depth of 5.7 Å (O153, which was bonded to four O)", "HSE06": 3.11, "HISS": 3.4, "r²SCAN": 3.16, "r²SCAN+rVV10": 3.11, "RPBE": 2.88}], "agreement": {"margin": 0.05, "all methods": {"on_each_member's_sign": {"agree": 4, "disagree": 0}, "on_each_pair's_order": {"agree": 6, "disagree": 0}}, "HISS against HSE06": {"on_each_member's_sign": {"agree": 4, "disagree": 0}, "on_each_pair's_order": {"agree": 6, "disagree": 0}, "mean_difference": 0.27, "mean_absolute_difference_as_percent_of_the_mean_size": 11.5, "mean_absolute_difference_in_changes_between_members_as_percent_of_their_mean_size": 4.3}, "r²SCAN against HSE06": {"on_each_member's_sign": {"agree": 4, "disagree": 0}, "on_each_pair's_order": {"agree": 6, "disagree": 0}, "mean_difference": 0.0425, "mean_absolute_difference_as_percent_of_the_mean_size": 1.8, "mean_absolute_difference_in_changes_between_members_as_percent_of_their_mean_size": 4.9}, "r²SCAN+rVV10 against HSE06": {"on_each_member's_sign": {"agree": 4, "disagree": 0}, "on_each_pair's_order": {"agree": 6, "disagree": 0}, "mean_difference": 0.0, "mean_absolute_difference_as_percent_of_the_mean_size": 1.1, "mean_absolute_difference_in_changes_between_members_as_percent_of_their_mean_size": 4.7}, "RPBE against HSE06": {"on_each_member's_sign": {"agree": 4, "disagree": 0}, "on_each_pair's_order": {"agree": 6, "disagree": 0}, "mean_difference": -0.247, "mean_absolute_difference_as_percent_of_the_mean_size": 10.5, "mean_absolute_difference_in_changes_between_members_as_percent_of_their_mean_size": 12.1}}}, {"quantity": "the reaction energy, in eV", "methods_and_checks": ["Plane-wave PAW DFT, with waves that fade out about a cutoff of 510 eV and end at 561, the one k-point (¼, ¼, ¼) and 0.01 eV of Gaussian smearing. A learned potential proposed each route, and r²SCAN and HSE06 each relaxed its ends and its elastic band, unless a member's note says otherwise. The other hybrids are single points on HSE06's path, and the other functionals on r²SCAN's. Each member has its own lowest route, so the partner atoms can differ, as well as what the series changes. A route has a start and an end. Each is this route's own local minimum, with the reactants or the products side by side, and their lowest form can lie well under it. A site alone was relaxed once from the clean stack's structure, with no search for lower forms. Against 10 measured activation energies of H₂'s reaction with dangling bonds and of the H's loss, with zero-point terms, HSE06 was 0.35 eV off on average (16% of their size). That missed our marks, but beat predicting no change between like cases. The others' mean misses were: HISS 0.36 eV (17%), r²SCAN 0.39 eV (18%). At the Si and Ge of a channel, its barriers counted from H₂ in the gas were on average 0.33 eV too low (21%), and its energies to free an H atom 0.48 eV too high (18%). Some of the measured barriers count from H₂ dissolved in the oxide, which could move that first error by 0.1 eV (6%) either way. Those are all in Si, SiGe, SiC or SiO₂, and no other material's, passivant's or step's energy was checked. On SiO₂ on strained Si₀.₇₅Ge₀.₂₅(001): The disorder of so small a cell leaves a built-in field of about 0.5 V/nm in the film, in HSE06, which shifts its levels with depth. The alloy's order has two planes of pure Si and two of half Ge in turn, which a trend with depth will follow. The three planes beside interface 2 have no Ge."], "members": [{"member": "at a depth of -0.9 Å (O208, which was bonded to two O, one Ge and one Si)", "note": "In HSE06 and r²SCAN the step between the relaxed ends differs from its name, as Si98–O209 is bonded at both ends. In r²SCAN another route's start, with the reactants placed otherwise, lies 0.15 eV under this one's, so the barrier from there is that much higher.", "HSE06": -1.09, "HISS": -1.31, "r²SCAN": -1.15, "r²SCAN+rVV10": -1.12, "RPBE": -0.81}, {"member": "at a depth of 0.1 Å (O203, which was bonded to four O)", "HSE06": -1.18, "HISS": -1.33, "r²SCAN": -1.14, "r²SCAN+rVV10": -1.1, "RPBE": -0.87}, {"member": "at a depth of 2.0 Å (O200, which was bonded to four O)", "HSE06": -1.11, "HISS": -1.38, "r²SCAN": -1.14, "r²SCAN+rVV10": -1.08, "RPBE": -0.73}, {"member": "at a depth of 5.7 Å (O153, which was bonded to four O)", "HSE06": -1.77, "HISS": -2.2, "r²SCAN": -1.75, "r²SCAN+rVV10": -1.7, "RPBE": -0.81}], "agreement": {"margin": 0.05, "all methods": {"on_each_member's_sign": {"agree": 4, "disagree": 0}, "on_each_pair's_order": {"agree": 1, "disagree": 2, "too_close_to_tell": 3}}, "HISS against HSE06": {"on_each_member's_sign": {"agree": 4, "disagree": 0}, "on_each_pair's_order": {"agree": 3, "disagree": 0, "too_close_to_tell": 3}, "mean_difference": -0.268, "mean_absolute_difference_as_percent_of_the_mean_size": 20.8, "mean_absolute_difference_in_changes_between_members_as_percent_of_their_mean_size": 42.2}, "r²SCAN against HSE06": {"on_each_member's_sign": {"agree": 4, "disagree": 0}, "on_each_pair's_order": {"agree": 3, "disagree": 0, "too_close_to_tell": 3}, "mean_difference": -0.0075, "mean_absolute_difference_as_percent_of_the_mean_size": 2.9, "mean_absolute_difference_in_changes_between_members_as_percent_of_their_mean_size": 16.6}, "r²SCAN+rVV10 against HSE06": {"on_each_member's_sign": {"agree": 4, "disagree": 0}, "on_each_pair's_order": {"agree": 3, "disagree": 0, "too_close_to_tell": 3}, "mean_difference": 0.0375, "mean_absolute_difference_as_percent_of_the_mean_size": 4.1, "mean_absolute_difference_in_changes_between_members_as_percent_of_their_mean_size": 17.5}, "RPBE against HSE06": {"on_each_member's_sign": {"agree": 4, "disagree": 0}, "on_each_pair's_order": {"agree": 3, "disagree": 1, "too_close_to_tell": 2}, "mean_difference": 0.483, "mean_absolute_difference_as_percent_of_the_mean_size": 37.5, "mean_absolute_difference_in_changes_between_members_as_percent_of_their_mean_size": 100.0}}}, {"quantity": "the top's height over the separated reactants, with the site neutral, any molecule in the gas and any carrier at the band edge of Si₀.₇₅Ge₀.₂₅, in eV", "methods_and_checks": ["Plane-wave PAW DFT, with waves that fade out about a cutoff of 510 eV and end at 561, the one k-point (¼, ¼, ¼) and 0.01 eV of Gaussian smearing. A learned potential proposed each route, and r²SCAN and HSE06 each relaxed its ends and its elastic band, unless a member's note says otherwise. The other hybrids are single points on HSE06's path, and the other functionals on r²SCAN's. Each member has its own lowest route, so the partner atoms can differ, as well as what the series changes. A route has a start and an end. Each is this route's own local minimum, with the reactants or the products side by side, and their lowest form can lie well under it. A site alone was relaxed once from the clean stack's structure, with no search for lower forms. Against 10 measured activation energies of H₂'s reaction with dangling bonds and of the H's loss, with zero-point terms, HSE06 was 0.35 eV off on average (16% of their size). That missed our marks, but beat predicting no change between like cases. The others' mean misses were: HISS 0.36 eV (17%), r²SCAN 0.39 eV (18%). At the Si and Ge of a channel, its barriers counted from H₂ in the gas were on average 0.33 eV too low (21%), and its energies to free an H atom 0.48 eV too high (18%). Some of the measured barriers count from H₂ dissolved in the oxide, which could move that first error by 0.1 eV (6%) either way. Those are all in Si, SiGe, SiC or SiO₂, and no other material's, passivant's or step's energy was checked. On SiO₂ on strained Si₀.₇₅Ge₀.₂₅(001): The disorder of so small a cell leaves a built-in field of about 0.5 V/nm in the film, in HSE06, which shifts its levels with depth. The alloy's order has two planes of pure Si and two of half Ge in turn, which a trend with depth will follow. The three planes beside interface 2 have no Ge."], "members": [{"member": "at a depth of -0.9 Å (O208, which was bonded to two O, one Ge and one Si)", "note": "In HSE06 and r²SCAN the step between the relaxed ends differs from its name, as Si98–O209 is bonded at both ends. In r²SCAN another route's start, with the reactants placed otherwise, lies 0.15 eV under this one's, so the barrier from there is that much higher.", "HSE06": 0.44, "HISS": 0.4, "r²SCAN": 0.25, "r²SCAN+rVV10": 0.04, "RPBE": 1.06}, {"member": "at a depth of 2.0 Å (O200, which was bonded to four O)", "HSE06": 1.12, "HISS": 1.07, "r²SCAN": 0.88, "r²SCAN+rVV10": 0.68, "RPBE": 1.72}, {"member": "at a depth of 5.7 Å (O153, which was bonded to four O)", "HSE06": 1.17, "HISS": 0.96, "r²SCAN": 1.04, "r²SCAN+rVV10": 0.85, "RPBE": 2.2}], "agreement": {"margin": 0.05, "all methods": {"on_each_member's_sign": {"agree": 2, "disagree": 0, "too_close_to_tell": 1}, "on_each_pair's_order": {"agree": 2, "disagree": 1}}, "HISS against HSE06": {"on_each_member's_sign": {"agree": 3, "disagree": 0}, "on_each_pair's_order": {"agree": 2, "disagree": 0, "too_close_to_tell": 1}, "mean_difference": -0.1, "mean_absolute_difference_as_percent_of_the_mean_size": 11.0, "mean_absolute_difference_in_changes_between_members_as_percent_of_their_mean_size": 23.3}, "r²SCAN against HSE06": {"on_each_member's_sign": {"agree": 3, "disagree": 0}, "on_each_pair's_order": {"agree": 2, "disagree": 0, "too_close_to_tell": 1}, "mean_difference": -0.187, "mean_absolute_difference_as_percent_of_the_mean_size": 20.5, "mean_absolute_difference_in_changes_between_members_as_percent_of_their_mean_size": 15.1}, "r²SCAN+rVV10 against HSE06": {"on_each_member's_sign": {"agree": 2, "disagree": 0, "too_close_to_tell": 1}, "on_each_pair's_order": {"agree": 2, "disagree": 0, "too_close_to_tell": 1}, "mean_difference": -0.387, "mean_absolute_difference_as_percent_of_the_mean_size": 42.5, "mean_absolute_difference_in_changes_between_members_as_percent_of_their_mean_size": 16.4}, "RPBE against HSE06": {"on_each_member's_sign": {"agree": 3, "disagree": 0}, "on_each_pair's_order": {"agree": 2, "disagree": 0, "too_close_to_tell": 1}, "mean_difference": 0.75, "mean_absolute_difference_as_percent_of_the_mean_size": 82.4, "mean_absolute_difference_in_changes_between_members_as_percent_of_their_mean_size": 58.9}}}]}